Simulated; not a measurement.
{"formula": "KCeS2", "space_group": "R-3m", "property": "electronic permittivity and Born charges", "method": {"name": "HSE06 perturbation theory, with the ions held, on the structure from r²SCAN+rVV10, in its magnetic order", "program": "dft", "known_error": "In our tests of HSE06 on 15 magnetic insulators, beside four in which it gave no value or didn't finish, the electronic permittivity was typically 6% from the measured one, and no crystal's mean error was much over 10%, except in two compounds of Eu, whose values were 20 and 51% too high."}, "notes": ["The indices and the reflectance, at normal incidence, hold well below the gap and above the vibrations, and the polarisability is by Clausius and Mossotti's relation. A single permittivity is a mean over directions, and the single index and the reflectance follow from the mean electronic permittivity. The principal indices are listed lowest first, and the birefringence is their spread.", "Tensors have x along a and y in the plane of a and b, and a Born tensor is that of the atom at its site's listed position, with a row for each direction of the field.", "The structure's stability wasn't tested in HSE06.", "The remaining notes are on the crystal's structure and ground state.", "r²SCAN leaves the 4f electron of trivalent Ce at the Fermi level, which can make an insulator a metal. A partly filled 4f shell has several states in r²SCAN, and a calculation can end in one that is up to 0.1 eV per atom above the lowest.", "r²SCAN+rVV10 can choose the wrong magnetic order, or give one to a crystal that really has none."], "caution": "Some of these results are doubtful; see the notes after them.", "structure": {"cell": {"a": 4.219, "c": 21.747}, "sites": [["K", "3a", 0, 0, 0], ["Ce", "3b", 0, 0, 0.5], ["S", "6c", 0, 0, 0.2368]], "relaxed_in": "r²SCAN+rVV10", "starting_structure": "a calculated one from the Materials Project"}, "values": {"electronic_permittivity": 4.32, "refractive_index": 2.08, "principal_refractive_indices": [1.907, 2.159, 2.159], "birefringence": 0.252, "reflectance_below_the_gap": 0.123, "electronic_polarisability_Å3_per_formula_unit": 14.0, "electronic_permittivity_tensor": [[4.66, 0, 0], [0, 4.66, 0], [0, 0, 3.64]], "born_charges_e": [{"site": "K", "mean": 1.23, "tensor": [[1.03, 0, 0], [0, 1.03, 0], [0, 0, 1.62]]}, {"site": "Ce", "mean": 3.56, "tensor": [[4.34, 0, 0], [0, 4.34, 0], [0, 0, 2.02]]}, {"site": "S", "mean": -2.4, "tensor": [[-2.68, 0, 0], [0, -2.68, 0], [0, 0, -1.82]]}]}, "ground_state": {"method": "r²SCAN+rVV10", "program": "dft", "energy_above_hull_meV_per_atom": 0, "magnetic_order": "ferromagnetic", "kind_of_order_is_decided_in_this_method": false}, "notes_on_the_results": {"notes": ["The field's k-mesh was a little too coarse. So HSE06's response is corrected by half of the change that PBEsol+U shows from that mesh to a converged one, since HSE06's electronic permittivity changed by about that share in our tests. Uncorrected, the mean electronic permittivity is 4.29.", "Where the gap without exact exchange is narrow or closed, as it is here, HSE06's electronic permittivity can be far off.", "The remaining notes are on the crystal's structure and ground state.", "The magnetic order is undecided, since the lowest states are too close to rank with confidence.", "The gap depends on the order: in r²SCAN+rVV10 and on the same k-points, another state, with opposed spins and no net moment, has a gap that is 0.07 eV wider.", "Beside the open 4f shell of trivalent Ce, the gap in r²SCAN+rVV10 usually opens at the 4f levels, and one of this size was typically a third of HSE06's in our tests."]}, "run_times": {"this_property": ["HSE06 single point (4 atoms, 75 k-points, spin-polarised): 35 s on 16 vCPUs (AMD EPYC).", "HSE06 DFPT permittivity and Born charges with their ground state (4 atoms, 75 k-points, spin-polarised): 4.5 min on 16 vCPUs (AMD EPYC).", "PBEsol+U single point, 9 runs (4 atoms, spin-polarised): from 4 s (49 k-points, light settings) to 87 s (108 k-points) on 4 vCPUs (AMD EPYC), summing to 5.2 min.", "PBEsol+U search for the lowest filling of the orbitals, 2 runs (4 atoms, 25 k-points, spin-polarised, light settings): 3 to 29 s each on 4 vCPUs (AMD EPYC).", "PBEsol+U single point with band energies, 2 runs (4 atoms, 392 k-points, spin-polarised): 15 s (bands at 8 k-points) and 19 s (bands at 68 k-points) on 4 vCPUs (AMD EPYC).", "PBEsol+U DFPT permittivity and Born charges with their ground state, 2 runs (4 atoms, spin-polarised): 31 s (75 k-points) and 2.3 min (196 k-points, 256-point k-mesh for the field's response in a reduced basis, 672-point k-mesh for the sum of the electric susceptibility) on 4 vCPUs (AMD EPYC).", "Together these used 2.0 vCPU-hours."]}}